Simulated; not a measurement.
{"formula": "Ca16Mg3Sn13", "space_group": "Amm2", "property": "relaxed structure and formation energy", "method": {"name": "r²SCAN", "program": "dft", "known_error": "On alloys and other crystals with few anions or none in our tests, it missed measured formation enthalpies by 0.05 eV per atom and volumes by 1.5% on average. Its competing phases and elements may have used any of our builds. Put on one zero, their energies agreed within 0.13 meV per atom in nine of ten, but about one magnetic run in fifty ended in another state."}, "notes": ["A learned potential took the relaxation's first steps, and DFT finished it. No distortion of lower symmetry was looked for, except any that an order of spins or orbitals brings, so the crystal may be unstable against one.", "The values with spin–orbit coupling rest on a further run, with no atom moved. All the others leave it out.", "The hull is built from a list of measured and predicted phases of these elements, in the same method. Most of those were relaxed by a learned potential and then loosely by DFT, which in a few left the potential's cell as it was.", "The states at the Fermi level are averaged over about 0.1 eV.", "A label such as Ca1 counts that element's sites, in the structure's order.", "The formation energy is relative to fcc Ca, hcp Mg and grey Sn.", "Our list of phases has no other structure of this formula, so none was compared.", "The relaxed crystal is itself among the listed phases, one from the Materials Project.", "r²SCAN puts grey tin, the reference for Sn, about 0.1 eV per atom too far below white tin, the metal (against the real difference in Mehl et al., arXiv:2010.07168). So a metal's formation energy can be about 0.1 eV too high for each Sn atom, as our fit to measured intermetallics also finds, with a wide scatter. That changes its energy above the hull only where elemental Sn is a competing phase."], "values": {"formation_energy_eV_per_atom": -0.707, "energy_above_hull_meV_per_atom": 19, "cohesive_energy_eV_per_atom": 3.23, "band_gap_eV": 0.0, "states_at_fermi_level_per_eV_per_atom": 0.33, "unenhanced_sommerfeld_coefficient_mJ_per_K2_per_mol_of_atoms": 0.77, "density_g_per_cm3": 4.1, "volume_Å3_per_atom": 28.58, "magnetic_order": "none", "formation_energy_with_spin_orbit_eV_per_atom": -0.71, "band_gap_with_spin_orbit_eV": 0.0, "states_at_fermi_level_with_spin_orbit_per_eV_per_atom": null, "dimensions_of_bonding": 3, "is_polar": true, "nearest_neighbours_Å": {"Mg–Mg": 3.0, "Mg–Sn": 3.01, "Sn–Sn": 3.01, "Ca–Sn": 3.2}, "neighbours": {"Ca1 and Ca2": "6 Sn at 3.23 to 3.53 Å, 5 Ca at 3.46 to 3.84 Å and 2 Mg at 3.90 to 3.93 Å", "Ca3 and Ca4": "7 Sn at 3.20 to 3.97 Å, 5 Ca at 3.49 to 3.84 Å and 1 Mg at 3.95 Å", "Mg1 and Mg2": "2 Mg at 3.00 to 3.01 Å, 4 Sn at 3.04 to 3.06 Å and 8 Ca at 3.90 to 3.93 Å", "Mg3": "6 Sn (2 at 3.01, 2 at 3.04 and 2 at 3.06 Å) and 8 Ca at 3.95 Å", "Sn1": "2 Mg at 3.01 Å, 4 Sn (2 at 3.05 and 2 at 3.07 Å) and 8 Ca (4 at 3.94 and 4 at 3.97 Å)", "Sn2 and Sn4": "2 Mg at 3.04 to 3.06 Å and 8 Ca at 3.28 to 3.53 Å", "Sn3 and Sn5": "1 Mg at 3.04 to 3.06 Å, 1 Sn at 3.05 to 3.07 Å and 8 Ca at 3.30 to 3.56 Å", "Sn6": "2 Sn at 3.01 Å and 8 Ca at 3.20 to 3.26 Å"}, "lowest_mixture_of_other_formulas": [{"formula": "CaSn", "space_group": "Cmcm", "share_of_atoms": 0.438, "formation_energy_eV_per_atom": -0.75, "structure_is_from": "the Materials Project"}, {"formula": "Ca2Sn", "space_group": "Pnma", "share_of_atoms": 0.281, "formation_energy_eV_per_atom": -0.766, "structure_is_from": "the Materials Project"}, {"formula": "CaMgSn", "space_group": "Pnma", "share_of_atoms": 0.281, "formation_energy_eV_per_atom": -0.65, "structure_is_from": "the Materials Project"}], "energy_above_that_mixture_meV_per_atom": 19}, "structure": {"cell": {"a": 17.451, "b": 17.43, "c": 6.015}, "sites": [["Ca", "8f", 0.0991, 0.1828, 0.0056], ["Ca", "8f", 0.1807, 0.1006, 0.506], ["Ca", "8f", 0.3153, 0.1002, 0], ["Ca", "8f", 0.3981, 0.1829, 0.4974], ["Mg", "2a", 0, 0, 0.2581], ["Mg", "2a", 0, 0, 0.7588], ["Mg", "2b", 0.5, 0, 0.2458], ["Sn", "2b", 0.5, 0, 0.7456], ["Sn", "4c", 0.1523, 0, 0.0096], ["Sn", "4c", 0.348, 0, 0.4936], ["Sn", "4d", 0, 0.1513, 0.5085], ["Sn", "4e", 0.5, 0.1531, -0.0027], ["Sn", "8f", 0.2495, 0.2497, 0.2521]], "relaxed_in": "r²SCAN", "before_relaxation": {"source": "a calculated one from the Materials Project", "space_group": "Amm2", "cell": {"a": 17.53, "b": 17.495, "c": 6.048}, "sites": [["Ca", "8f", 0.1001, 0.1828, 0], ["Ca", "8f", 0.1824, 0.1007, 0.5004], ["Ca", "8f", 0.3166, 0.1004, 0], ["Ca", "8f", 0.3988, 0.183, 0.4993], ["Mg", "2a", 0, 0, 0.2498], ["Mg", "2a", 0, 0, 0.7503], ["Mg", "2b", 0.5, 0, 0.2505], ["Sn", "2b", 0.5, 0, 0.749], ["Sn", "4c", 0.1536, 0, 0.001], ["Sn", "4c", 0.3468, 0, 0.4979], ["Sn", "4d", 0, 0.1527, 0.5004], ["Sn", "4e", 0.5, 0.1536, 0.0009], ["Sn", "8f", 0.2504, 0.2499, 0.25]]}}, "notes_on_the_results": {"notes": ["No moments survive from a start with parallel spins.", "No value is given for the states at the Fermi level with spin–orbit coupling, since the states vary too steeply with energy there for an average to describe them."]}, "run_times": {"relaxation_and_ground_state": ["The learned potential PET-MAD, first guess at the structure, which DFT may not use (32 atoms): 13 s on 4 vCPUs (AMD EPYC).", "r²SCAN single point, 4 runs (32 atoms): from 21 s (12 k-points, spin-polarised) to 1.7 min (96 k-points) on 16 vCPUs, summing to 4.0 min.", "r²SCAN relaxation, 2 runs (32 atoms, 5 steps): 26 s (48 k-points) and 94 s (96 k-points) on 16 vCPUs.", "r²SCAN single point with band energies (32 atoms, 80 k-points, bands at 82 k-points): 5.1 min on 16 vCPUs (Intel Xeon).", "r²SCAN single point with density of states (32 atoms, 24 k-points, 192-point k-mesh for the density of states): 1.7 min on 16 vCPUs (Intel Xeon).", "r²SCAN+SOC single point with density of states (32 atoms, 24 k-points, 192-point k-mesh for the density of states): 7.6 min on 16 vCPUs (Intel Xeon).", "Together these used 5.5 vCPU-hours."]}}